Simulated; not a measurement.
{"material": "amorphous Tm₀.₆Al₀.₄O₁.₅ on GaN", "family": "amorphous insulators on GaN and silicon carbide", "design": {"channel": "GaN", "host": "Tm", "guest": "Al", "share": 0.4, "nitrogen": 0}, "what": "one periodic stack of amorphous Tm₀.₆Al₀.₄O₁.₅ and GaN(0001), with two interfaces", "formula": "Al18Ga120Tm26H18N120O75", "method": "Quenched from the melt with the learned potential PET-MAD, and partly relaxed in r²SCAN (our DFT code) with the channel's inner planes held. The barriers use this stack's line-up, HSE06 edges for the channel, and dielectric-dependent PBE0 edges for the vibrating glass. The channel is two mirrored halves, whose backs are capped with hydrogen and face each other across a gap.", "check_against_measurements": {"summary": "Barriers for holes were compared with 18 photoemission values from three groups, mostly of simple oxides on GaN. A change of insulator within one group's values was 0.63 eV off, against 1.03 eV for predicting no change, but among the metal oxides alone it was hardly better than predicting no change. Barriers for electrons failed the same check (1.6 eV off, no better than no change), and oxynitrides, the interface's own dipole and the other properties are unchecked.", "properties": {"barrier for holes": {"bar": "missed, with an error in a change of 0.63 eV, where 0.5 was allowed and predicting no change gives 1.03", "least_change_taken_as_resolved": "0.65 eV"}}, "failed": {"barrier for electrons": "an error in a change of 1.63 eV, against a bar of 0.50 and 1.60 for predicting no change"}}, "known_limit": "Against 12 measured cases on GaN and SiC, ten of this method's conduction edges were within about 0.8 eV, as often high as low. MgO's was about 3 eV too low, and that of an oxide of Al and Ti 1.5 eV too high. So a change in the barrier for electrons between insulators was no better than predicting none. Where our DFT code holds a lanthanide's 4f shell in the core, it uses pslibrary's PAW files with an added f projector. That projector was set by agreement with VASP, so a repeat in VASP isn't wholly independent.", "caveats": ["The learned potential treated Tm as Lu. DFT has Tm with its 4f shell in the core, so the edges leave out any 4f levels.", "By our own rule, a cell is partly crystallised if its cations' strongest Bragg peak is over half a perfect crystal's. Glassy ones have 0.15 to 0.4 of it, and some lie between.", "The hybrid's gaps of these glasses can miss those of real films by about 2 eV either way. Silica's is 9.9 eV against a measured 8.9 (Afanas'ev and Stesmans, 2000), and MgO's barriers on GaN are 2.3 eV for holes and 0.1 for electrons, against a measured 1.2 and 2.8 (Supardan and colleagues, 2019)."], "quench_ps": 13.8, "partly_crystallised": false, "strongest_bragg_peak_of_the_cations": 0.427, "barriers_ev": {"electrons": 1.608, "holes": 1.514}, "r2scan_gap_at_one_k_point_ev": 2.311, "largest_force_left_ev_angstrom": 0.055, "structure_from_learned_potential": {"lattice_angstrom": [[9.567, 5.524, 0.0], [-9.567, 5.524, 0.0], [0.0, 0.0, 44.382]], "sites_fractional": [["Ga", 0.0015, 0.5015, 0.6319], ["Ga", 0.169, 0.838, 0.6296], ["Ga", 0.0022, 0.0027, 0.6322], ["Ga", 0.1695, 0.3368, 0.6369], ["Ga", 0.3382, 0.6674, 0.6298], ["Ga", 0.3389, 0.166, 0.6343], ["Ga", 0.5057, 0.5032, 0.633], ["Ga", 0.6698, 0.8359, 0.6297], ["Ga", 0.5013, 0.9979, 0.631], ["Ga", 0.6724, 0.34, 0.6328], ["Ga", 0.8347, 0.6679, 0.6339], ["Ga", 0.8413, 0.1682, 0.63], ["N", 0.169, 0.6678, 0.6176], ["N", 0.3371, 0.0017, 0.617], ["N", 0.1719, 0.17, 0.62], ["N", 0.3365, 0.499, 0.6187], ["N", 0.5032, 0.8338, 0.6161], ["N", 0.5033, 0.3345, 0.6185], ["N", 0.6712, 0.6694, 0.6176], ["N", 0.8366, 0.0003, 0.6162], ["N", 0.6703, 0.1697, 0.6189], ["N", 0.8372, 0.5044, 0.6178], ["N", 0.9998, 0.8341, 0.6179], ["N", 0.0055, 0.3382, 0.618], ["Ga", 0.1666, 0.6665, 0.5734], ["Ga", 0.334, 0.0011, 0.5733], ["Ga", 0.1679, 0.1678, 0.575], ["Ga", 0.3334, 0.4986, 0.5743], ["Ga", 0.5004, 0.8335, 0.5727], ["Ga", 0.5002, 0.3332, 0.5743], ["Ga", 0.6673, 0.6664, 0.5737], ["Ga", 0.834, 0.9998, 0.5728], ["Ga", 0.6672, 0.1675, 0.574], ["Ga", 0.8337, 0.5008, 0.5738], ["Ga", 0.999, 0.8331, 0.5737], ["Ga", 0.0018, 0.3345, 0.5739], ["N", 0.0, 0.5, 0.5593], ["N", 0.1667, 0.8333, 0.5593], ["N", 0.0, 0.0, 0.5593], ["N", 0.1667, 0.3333, 0.5593], ["N", 0.3333, 0.6667, 0.5593], ["N", 0.3333, 0.1667, 0.5593], ["N", 0.5, 0.5, 0.5593], ["N", 0.6667, 0.8333, 0.5593], ["N", 0.5, 0.0, 0.5593], ["N", 0.6667, 0.3333, 0.5593], ["N", 0.8333, 0.6667, 0.5593], ["N", 0.8333, 0.1667, 0.5593], ["Ga", 0.0, 0.5, 0.5152], ["Ga", 0.1667, 0.8333, 0.5152], ["Ga", 0.0, 0.0, 0.5152], ["Ga", 0.1667, 0.3333, 0.5152], ["Ga", 0.3333, 0.6667, 0.5152], ["Ga", 0.3333, 0.1667, 0.5152], ["Ga", 0.5, 0.5, 0.5152], ["Ga", 0.6667, 0.8333, 0.5152], ["Ga", 0.5, 0.0, 0.5152], ["Ga", 0.6667, 0.3333, 0.5152], ["Ga", 0.8333, 0.6667, 0.5152], ["Ga", 0.8333, 0.1667, 0.5152], ["N", 0.1667, 0.6667, 0.5007], ["N", 0.3333, 1.0, 0.5007], ["N", 0.1667, 0.1667, 0.5007], ["N", 0.3333, 0.5, 0.5007], ["N", 0.5, 0.8333, 0.5007], ["N", 0.5, 0.3333, 0.5007], ["N", 0.6667, 0.6667, 0.5007], ["N", 0.8333, 1.0, 0.5007], ["N", 0.6667, 0.1667, 0.5007], ["N", 0.8333, 0.5, 0.5007], ["N", 0.0, 0.8333, 0.5007], ["N", 1.0, 0.3333, 0.5007], ["Ga", 0.1667, 0.6667, 0.4566], ["Ga", 0.3333, 1.0, 0.4566], ["Ga", 0.1667, 0.1667, 0.4566], ["Ga", 0.3333, 0.5, 0.4566], ["Ga", 0.5, 0.8333, 0.4566], ["Ga", 0.5, 0.3333, 0.4566], ["Ga", 0.6667, 0.6667, 0.4566], ["Ga", 0.8333, 1.0, 0.4566], ["Ga", 0.6667, 0.1667, 0.4566], ["Ga", 0.8333, 0.5, 0.4566], ["Ga", 0.0, 0.8333, 0.4566], ["Ga", 1.0, 0.3333, 0.4566], ["N", 0.0, 0.5, 0.4422], ["N", 0.1667, 0.8333, 0.4422], ["N", 0.0, 0.0, 0.4422], ["N", 0.1667, 0.3333, 0.4422], ["N", 0.3333, 0.6667, 0.4422], ["N", 0.3333, 0.1667, 0.4422], ["N", 0.5, 0.5, 0.4422], ["N", 0.6667, 0.8333, 0.4422], ["N", 0.5, 0.0, 0.4422], ["N", 0.6667, 0.3333, 0.4422], ["N", 0.8333, 0.6667, 0.4422], ["N", 0.8333, 0.1667, 0.4422], ["Ga", 0.0, 0.5, 0.3981], ["Ga", 0.1667, 0.8333, 0.3981], ["Ga", 0.0, 0.0, 0.3981], ["Ga", 0.1667, 0.3333, 0.3981], ["Ga", 0.3333, 0.6667, 0.3981], ["Ga", 0.3333, 0.1667, 0.3981], ["Ga", 0.5, 0.5, 0.3981], ["Ga", 0.6667, 0.8333, 0.3981], ["Ga", 0.5, 0.0, 0.3981], ["Ga", 0.6667, 0.3333, 0.3981], ["Ga", 0.8333, 0.6667, 0.3981], ["Ga", 0.8333, 0.1667, 0.3981], ["N", 0.1667, 0.6667, 0.3837], ["N", 0.3333, 1.0, 0.3837], ["N", 0.1667, 0.1667, 0.3837], ["N", 0.3333, 0.5, 0.3837], ["N", 0.5, 0.8333, 0.3837], ["N", 0.5, 0.3333, 0.3837], ["N", 0.6667, 0.6667, 0.3837], ["N", 0.8333, 1.0, 0.3837], ["N", 0.6667, 0.1667, 0.3837], ["N", 0.8333, 0.5, 0.3837], ["N", 0.0, 0.8333, 0.3837], ["N", 1.0, 0.3333, 0.3837], ["H", 0.3333, 1.0, 0.3607], ["H", 0.1667, 0.1667, 0.3607], ["H", 0.3333, 0.5, 0.3607], ["H", 0.5, 0.8333, 0.3607], ["H", 0.6667, 0.6667, 0.3607], ["H", 0.6667, 0.1667, 0.3607], ["H", 0.8333, 0.5, 0.3607], ["H", 0.0, 0.8333, 0.3607], ["H", 1.0, 0.3333, 0.3607], ["Ga", 0.0008, 0.5037, 0.0017], ["Ga", 0.1733, 0.8362, 0.9984], ["Ga", 0.9987, 0.9956, 0.0028], ["Ga", 0.1622, 0.3307, 0.0014], ["Ga", 0.3324, 0.6631, 0.0001], ["Ga", 0.3334, 0.1685, 0.0028], ["Ga", 0.5033, 0.4952, 0.9979], ["Ga", 0.6634, 0.8297, 0.9999], ["Ga", 0.5008, 0.9974, 0.9992], ["Ga", 0.6623, 0.3283, 0.9994], ["Ga", 0.837, 0.6682, 0.9996], ["Ga", 0.8253, 0.1625, 0.0], ["N", 0.1693, 0.6696, 0.0146], ["N", 0.3359, 0.0009, 0.0137], ["N", 0.165, 0.1662, 0.0161], ["N", 0.3347, 0.4962, 0.013], ["N", 0.4982, 0.8312, 0.0146], ["N", 0.5007, 0.3328, 0.0155], ["N", 0.667, 0.6646, 0.0138], ["N", 0.8302, 0.9977, 0.0138], ["N", 0.6622, 0.1633, 0.0151], ["N", 0.8295, 0.4972, 0.0135], ["N", 0.0054, 0.8309, 0.0149], ["N", 0.9949, 0.3313, 0.0144], ["Ga", 0.1676, 0.6678, 0.0586], ["Ga", 0.3338, 0.9995, 0.0583], ["Ga", 0.1667, 0.1669, 0.0594], ["Ga", 0.3344, 0.4997, 0.0579], ["Ga", 0.5, 0.8334, 0.0584], ["Ga", 0.5008, 0.3342, 0.0588], ["Ga", 0.6665, 0.6661, 0.058], ["Ga", 0.8324, 0.9997, 0.0584], ["Ga", 0.6658, 0.1663, 0.0586], ["Ga", 0.8322, 0.4994, 0.0581], ["Ga", 0.0011, 0.8323, 0.0587], ["Ga", 0.9991, 0.3327, 0.0586], ["N", 0.0, 0.5, 0.0729], ["N", 0.1667, 0.8333, 0.0729], ["N", 0.0, 0.0, 0.0729], ["N", 0.1667, 0.3333, 0.0729], ["N", 0.3333, 0.6667, 0.0729], ["N", 0.3333, 0.1667, 0.0729], ["N", 0.5, 0.5, 0.0729], ["N", 0.6667, 0.8333, 0.0729], ["N", 0.5, 0.0, 0.0729], ["N", 0.6667, 0.3333, 0.0729], ["N", 0.8333, 0.6667, 0.0729], ["N", 0.8333, 0.1667, 0.0729], ["Ga", 0.0, 0.5, 0.117], ["Ga", 0.1667, 0.8333, 0.117], ["Ga", 0.0, 0.0, 0.117], ["Ga", 0.1667, 0.3333, 0.117], ["Ga", 0.3333, 0.6667, 0.117], ["Ga", 0.3333, 0.1667, 0.117], ["Ga", 0.5, 0.5, 0.117], ["Ga", 0.6667, 0.8333, 0.117], ["Ga", 0.5, 0.0, 0.117], ["Ga", 0.6667, 0.3333, 0.117], ["Ga", 0.8333, 0.6667, 0.117], ["Ga", 0.8333, 0.1667, 0.117], ["N", 0.1667, 0.6667, 0.1315], ["N", 0.3333, 1.0, 0.1315], ["N", 0.1667, 0.1667, 0.1315], ["N", 0.3333, 0.5, 0.1315], ["N", 0.5, 0.8333, 0.1315], ["N", 0.5, 0.3333, 0.1315], ["N", 0.6667, 0.6667, 0.1315], ["N", 0.8333, 1.0, 0.1315], ["N", 0.6667, 0.1667, 0.1315], ["N", 0.8333, 0.5, 0.1315], ["N", 0.0, 0.8333, 0.1315], ["N", 1.0, 0.3333, 0.1315], ["Ga", 0.1667, 0.6667, 0.1756], ["Ga", 0.3333, 1.0, 0.1756], ["Ga", 0.1667, 0.1667, 0.1756], ["Ga", 0.3333, 0.5, 0.1756], ["Ga", 0.5, 0.8333, 0.1756], ["Ga", 0.5, 0.3333, 0.1756], ["Ga", 0.6667, 0.6667, 0.1756], ["Ga", 0.8333, 1.0, 0.1756], ["Ga", 0.6667, 0.1667, 0.1756], ["Ga", 0.8333, 0.5, 0.1756], ["Ga", 0.0, 0.8333, 0.1756], ["Ga", 1.0, 0.3333, 0.1756], ["N", 0.0, 0.5, 0.19], ["N", 0.1667, 0.8333, 0.19], ["N", 0.0, 0.0, 0.19], ["N", 0.1667, 0.3333, 0.19], ["N", 0.3333, 0.6667, 0.19], ["N", 0.3333, 0.1667, 0.19], ["N", 0.5, 0.5, 0.19], ["N", 0.6667, 0.8333, 0.19], ["N", 0.5, 0.0, 0.19], ["N", 0.6667, 0.3333, 0.19], ["N", 0.8333, 0.6667, 0.19], ["N", 0.8333, 0.1667, 0.19], ["Ga", 0.0, 0.5, 0.2341], ["Ga", 0.1667, 0.8333, 0.2341], ["Ga", 0.0, 0.0, 0.2341], ["Ga", 0.1667, 0.3333, 0.2341], ["Ga", 0.3333, 0.6667, 0.2341], ["Ga", 0.3333, 0.1667, 0.2341], ["Ga", 0.5, 0.5, 0.2341], ["Ga", 0.6667, 0.8333, 0.2341], ["Ga", 0.5, 0.0, 0.2341], ["Ga", 0.6667, 0.3333, 0.2341], ["Ga", 0.8333, 0.6667, 0.2341], ["Ga", 0.8333, 0.1667, 0.2341], ["N", 0.1667, 0.6667, 0.2485], ["N", 0.3333, 1.0, 0.2485], ["N", 0.1667, 0.1667, 0.2485], ["N", 0.3333, 0.5, 0.2485], ["N", 0.5, 0.8333, 0.2485], ["N", 0.5, 0.3333, 0.2485], ["N", 0.6667, 0.6667, 0.2485], ["N", 0.8333, 1.0, 0.2485], ["N", 0.6667, 0.1667, 0.2485], ["N", 0.8333, 0.5, 0.2485], ["N", 0.0, 0.8333, 0.2485], ["N", 1.0, 0.3333, 0.2485], ["H", 0.3333, 1.0, 0.2715], ["H", 0.1667, 0.1667, 0.2715], ["H", 0.3333, 0.5, 0.2715], ["H", 0.5, 0.8333, 0.2715], ["H", 0.6667, 0.6667, 0.2715], ["H", 0.6667, 0.1667, 0.2715], ["H", 0.8333, 0.5, 0.2715], ["H", 0.0, 0.8333, 0.2715], ["H", 1.0, 0.3333, 0.2715], ["Tm", 0.7971, 0.7552, 0.8578], ["Al", 0.4854, 0.7855, 0.9389], ["O", 0.5407, 0.5138, 0.6734], ["O", 0.9173, 0.232, 0.8652], ["O", 0.6638, 0.8399, 0.6728], ["O", 0.679, 0.7269, 0.7746], ["Tm", 0.578, 0.8737, 0.875], ["O", 0.3937, 0.8312, 0.9109], ["O", 0.4127, 0.3198, 0.8415], ["O", 0.1474, 0.3173, 0.8097], ["O", 0.1677, 0.8336, 0.6719], ["O", 0.323, 0.1908, 0.9611], ["Tm", 0.0818, 0.4483, 0.8598], ["Tm", 0.9739, 0.3382, 0.9387], ["Tm", 0.0225, 0.851, 0.9295], ["O", 0.8552, 0.4499, 0.8565], ["O", 0.0278, 0.0029, 0.9623], ["O", 0.113, 0.4667, 0.9051], ["Al", 0.4979, 0.8038, 0.6931], ["Al", 0.8532, 0.5006, 0.6984], ["O", 0.3341, 0.6669, 0.9586], ["Al", 0.8243, 0.9782, 0.6907], ["O", 0.4355, 0.4821, 0.793], ["Tm", 0.1716, 0.657, 0.9272], ["O", 0.3205, 0.8864, 0.7802], ["O", 0.6242, 0.1803, 0.8499], ["Al", 0.31, 0.3145, 0.8088], ["Tm", 0.9426, 0.1225, 0.8225], ["Al", 0.2039, 0.1571, 0.746], ["O", 0.8127, 0.8311, 0.7189], ["Tm", 0.9569, 0.6026, 0.8205], ["O", 0.6925, 0.0701, 0.9022], ["Al", 0.0663, 0.3747, 0.7831], ["O", 0.5181, 0.6738, 0.7146], ["O", 0.8577, 0.6992, 0.9587], ["O", 0.2756, 0.9895, 0.8403], ["O", 0.1607, 0.6767, 0.8512], ["O", 0.786, 0.9475, 0.8542], ["O", 0.4982, 0.9059, 0.7244], ["Tm", 0.3812, 0.527, 0.7462], ["O", 0.7939, 0.1709, 0.9588], ["O", 0.846, 0.3497, 0.721], ["O", 0.7321, 0.5949, 0.8199], ["O", 0.0179, 0.7459, 0.7834], ["Al", 0.6652, 0.6556, 0.6987], ["O", 0.1864, 1.0, 0.7302], ["O", 0.2908, 0.5069, 0.8545], ["O", 0.9521, 0.6398, 0.7269], ["O", 0.5346, 0.4756, 0.9569], ["O", 0.0398, 0.1418, 0.7403], ["Al", 0.4786, 0.2983, 0.9388], ["Al", 0.8318, 0.5051, 0.8935], ["O", 0.1264, 0.2953, 0.9597], ["Al", 0.1605, 0.1638, 0.9484], ["O", 0.1577, 0.3497, 0.677], ["O", 0.4716, 0.1368, 0.9174], ["Al", 0.1694, 0.8341, 0.8623], ["Tm", 0.4567, 0.5037, 0.8762], ["Tm", 0.6392, 0.3621, 0.8272], ["O", 0.804, 0.4501, 0.7867], ["O", 0.3771, 0.6914, 0.7734], ["Tm", 0.1162, 0.9518, 0.8042], ["Tm", 0.7977, 0.9512, 0.7594], ["O", 0.6179, 0.9983, 0.7803], ["Al", 0.6429, 0.154, 0.9364], ["O", 0.8292, 0.658, 0.6765], ["Tm", 0.284, 0.1444, 0.877], ["O", 0.8516, 0.1455, 0.6709], ["Al", 0.5962, 0.6269, 0.8061], ["Al", 0.4612, 0.8711, 0.7626], ["O", 0.098, 0.5318, 0.8026], ["Tm", 0.0105, 0.8457, 0.703], ["Tm", 0.356, 0.9893, 0.7069], ["O", 0.6188, 0.2844, 0.9589], ["O", 0.3402, 0.3211, 0.7329], ["Tm", 0.6848, 0.1611, 0.6951], ["O", 0.5088, 0.9779, 0.6724], ["O", 0.6348, 0.8059, 0.9586], ["O", 0.6683, 0.524, 0.7244], ["O", 0.8943, 0.2327, 0.7859], ["O", 0.0857, 0.099, 0.8529], ["O", 0.0043, 0.7965, 0.8455], ["Tm", 0.0156, 0.285, 0.7118], ["O", 0.8543, 0.8458, 0.9033], ["O", 0.9345, 0.9656, 0.7953], ["Tm", 0.9343, 0.0608, 0.8893], ["O", 0.2061, 0.8544, 0.9549], ["O", 0.0131, 0.5353, 0.6749], ["O", 0.7858, 0.3341, 0.9093], ["O", 0.5523, 0.2231, 0.7929], ["O", 0.2149, 0.9188, 0.8982], ["O", 0.1261, 0.1084, 0.9113], ["Tm", 0.7158, 0.2417, 0.7642], ["Tm", 0.4671, 0.0299, 0.8156], ["O", 0.7042, 0.3575, 0.675], ["O", 0.4059, 0.3324, 0.9054], ["O", 0.2345, 0.7543, 0.7192], ["O", 0.0239, 0.518, 0.9606], ["O", 0.9712, 0.9794, 0.6734], ["O", 0.5688, 0.6817, 0.8418], ["O", 0.9851, 0.6511, 0.9066], ["O", 0.5299, 0.6977, 0.9059], ["O", 0.2475, 0.1612, 0.786], ["O", 0.4513, 0.8587, 0.8404], ["Al", 0.7544, 0.2203, 0.8767], ["O", 0.371, 0.154, 0.6747], ["Tm", 0.1446, 0.6745, 0.7596], ["Tm", 0.682, 0.6649, 0.9331], ["Tm", 0.8023, 0.6223, 0.7618], ["O", 0.7871, 0.066, 0.7211], ["O", 0.701, 0.5576, 0.8887], ["Tm", 0.4985, 0.3347, 0.7024], ["Tm", 0.3299, 0.6636, 0.822], ["Al", 0.3589, 0.9598, 0.928], ["O", 0.3366, 0.6929, 0.6716], ["Al", 0.1787, 0.6831, 0.6839], ["O", 0.5062, 0.9829, 0.9563], ["O", 0.1453, 0.4508, 0.748], ["O", 0.5436, 0.1796, 0.7258]]}, "structure_after_r2scan": {"lattice_angstrom": [[9.567, 5.524, 0.0], [-9.567, 5.524, 0.0], [0.0, 0.0, 44.382]], "sites_fractional": [["Ga", 0.9997, 0.5011, 0.6325], ["Ga", 0.1685, 0.8376, 0.63], ["Ga", 0.0013, 0.0024, 0.632], ["Ga", 0.1683, 0.3363, 0.637], ["Ga", 0.3369, 0.6665, 0.63], ["Ga", 0.3384, 0.1653, 0.6343], ["Ga", 0.505, 0.5022, 0.6328], ["Ga", 0.6687, 0.8354, 0.6295], ["Ga", 0.5, 0.9969, 0.6312], ["Ga", 0.6716, 0.3398, 0.6326], ["Ga", 0.8344, 0.668, 0.6336], ["Ga", 0.8408, 0.1677, 0.6298], ["N", 0.1678, 0.6673, 0.6177], ["N", 0.3362, 0.0007, 0.617], ["N", 0.1712, 0.1697, 0.62], ["N", 0.3358, 0.4985, 0.6187], ["N", 0.502, 0.833, 0.6162], ["N", 0.5026, 0.3337, 0.6183], ["N", 0.6705, 0.6692, 0.6175], ["N", 0.8357, 0.9996, 0.6159], ["N", 0.6694, 0.1689, 0.6188], ["N", 0.8366, 0.5043, 0.6177], ["N", 0.0, 0.8343, 0.6178], ["N", 0.0047, 0.3385, 0.618], ["Ga", 0.1664, 0.6664, 0.5736], ["Ga", 0.3339, 0.0009, 0.5735], ["Ga", 0.1679, 0.168, 0.5752], ["Ga", 0.3332, 0.4985, 0.5745], ["Ga", 0.5002, 0.8334, 0.5728], ["Ga", 0.5001, 0.3331, 0.5743], ["Ga", 0.6673, 0.6665, 0.5737], ["Ga", 0.8339, 0.9997, 0.5728], ["Ga", 0.6669, 0.1674, 0.5742], ["Ga", 0.8338, 0.5008, 0.5739], ["Ga", 0.9991, 0.8332, 0.5739], ["Ga", 0.0019, 0.3349, 0.5741], ["N", 0.0, 0.5, 0.5593], ["N", 0.1667, 0.8333, 0.5593], ["N", 0.0, 0.0, 0.5593], ["N", 0.1667, 0.3333, 0.5593], ["N", 0.3333, 0.6667, 0.5593], ["N", 0.3333, 0.1667, 0.5593], ["N", 0.5, 0.5, 0.5593], ["N", 0.6667, 0.8333, 0.5593], ["N", 0.5, 0.0, 0.5593], ["N", 0.6667, 0.3333, 0.5593], ["N", 0.8333, 0.6667, 0.5593], ["N", 0.8333, 0.1667, 0.5593], ["Ga", 0.0, 0.5, 0.5152], ["Ga", 0.1667, 0.8333, 0.5152], ["Ga", 0.0, 0.0, 0.5152], ["Ga", 0.1667, 0.3333, 0.5152], ["Ga", 0.3333, 0.6667, 0.5152], ["Ga", 0.3333, 0.1667, 0.5152], ["Ga", 0.5, 0.5, 0.5152], ["Ga", 0.6667, 0.8333, 0.5152], ["Ga", 0.5, 0.0, 0.5152], ["Ga", 0.6667, 0.3333, 0.5152], ["Ga", 0.8333, 0.6667, 0.5152], ["Ga", 0.8333, 0.1667, 0.5152], ["N", 0.1667, 0.6667, 0.5007], ["N", 0.3333, 1.0, 0.5007], ["N", 0.1667, 0.1667, 0.5007], ["N", 0.3333, 0.5, 0.5007], ["N", 0.5, 0.8333, 0.5007], ["N", 0.5, 0.3333, 0.5007], ["N", 0.6667, 0.6667, 0.5007], ["N", 0.8333, 1.0, 0.5007], ["N", 0.6667, 0.1667, 0.5007], ["N", 0.8333, 0.5, 0.5007], ["N", 0.0, 0.8333, 0.5007], ["N", 1.0, 0.3333, 0.5007], ["Ga", 0.1667, 0.6667, 0.4566], ["Ga", 0.3333, 1.0, 0.4566], ["Ga", 0.1667, 0.1667, 0.4566], ["Ga", 0.3333, 0.5, 0.4566], ["Ga", 0.5, 0.8333, 0.4566], ["Ga", 0.5, 0.3333, 0.4566], ["Ga", 0.6667, 0.6667, 0.4566], ["Ga", 0.8333, 1.0, 0.4566], ["Ga", 0.6667, 0.1667, 0.4566], ["Ga", 0.8333, 0.5, 0.4566], ["Ga", 0.0, 0.8333, 0.4566], ["Ga", 1.0, 0.3333, 0.4566], ["N", 0.0, 0.5, 0.4422], ["N", 0.1667, 0.8333, 0.4422], ["N", 0.0, 0.0, 0.4422], ["N", 0.1667, 0.3333, 0.4422], ["N", 0.3333, 0.6667, 0.4422], ["N", 0.3333, 0.1667, 0.4422], ["N", 0.5, 0.5, 0.4422], ["N", 0.6667, 0.8333, 0.4422], ["N", 0.5, 0.0, 0.4422], ["N", 0.6667, 0.3333, 0.4422], ["N", 0.8333, 0.6667, 0.4422], ["N", 0.8333, 0.1667, 0.4422], ["Ga", 0.0, 0.5, 0.3981], ["Ga", 0.1667, 0.8333, 0.3981], ["Ga", 0.0, 0.0, 0.3981], ["Ga", 0.1667, 0.3333, 0.3981], ["Ga", 0.3333, 0.6667, 0.3981], ["Ga", 0.3333, 0.1667, 0.3981], ["Ga", 0.5, 0.5, 0.3981], ["Ga", 0.6667, 0.8333, 0.3981], ["Ga", 0.5, 0.0, 0.3981], ["Ga", 0.6667, 0.3333, 0.3981], ["Ga", 0.8333, 0.6667, 0.3981], ["Ga", 0.8333, 0.1667, 0.3981], ["N", 0.1667, 0.6667, 0.3837], ["N", 0.3333, 1.0, 0.3837], ["N", 0.1667, 0.1667, 0.3837], ["N", 0.3333, 0.5, 0.3837], ["N", 0.5, 0.8333, 0.3837], ["N", 0.5, 0.3333, 0.3837], ["N", 0.6667, 0.6667, 0.3837], ["N", 0.8333, 1.0, 0.3837], ["N", 0.6667, 0.1667, 0.3837], ["N", 0.8333, 0.5, 0.3837], ["N", 0.0, 0.8333, 0.3837], ["N", 1.0, 0.3333, 0.3837], ["H", 0.3333, 1.0, 0.3607], ["H", 0.1667, 0.1667, 0.3607], ["H", 0.3333, 0.5, 0.3607], ["H", 0.5, 0.8333, 0.3607], ["H", 0.6667, 0.6667, 0.3607], ["H", 0.6667, 0.1667, 0.3607], ["H", 0.8333, 0.5, 0.3607], ["H", 0.0, 0.8333, 0.3607], ["H", 1.0, 0.3333, 0.3607], ["Ga", 1.0, 0.5044, 0.0014], ["Ga", 0.1721, 0.8365, 0.9982], ["Ga", 0.9977, 0.9959, 0.0026], ["Ga", 0.1603, 0.3307, 0.0011], ["Ga", 0.3311, 0.6634, 0.9998], ["Ga", 0.3316, 0.1687, 0.0026], ["Ga", 0.5019, 0.495, 0.9979], ["Ga", 0.6619, 0.8302, 0.0], ["Ga", 0.4993, 0.9972, 0.9994], ["Ga", 0.6601, 0.3277, 0.9995], ["Ga", 0.8354, 0.6686, 0.9994], ["Ga", 0.8234, 0.1626, 0.9999], ["N", 0.1684, 0.6701, 0.0146], ["N", 0.3347, 0.0014, 0.0137], ["N", 0.1637, 0.1666, 0.0161], ["N", 0.3332, 0.4963, 0.0129], ["N", 0.4967, 0.8313, 0.0147], ["N", 0.499, 0.3327, 0.0155], ["N", 0.6655, 0.6648, 0.0138], ["N", 0.8294, 0.9981, 0.0138], ["N", 0.6606, 0.1631, 0.0153], ["N", 0.8283, 0.4974, 0.0134], ["N", 0.0044, 0.8313, 0.0148], ["N", 0.9937, 0.3317, 0.0143], ["Ga", 0.1674, 0.668, 0.0584], ["Ga", 0.3336, 0.9996, 0.0582], ["Ga", 0.1665, 0.1671, 0.0593], ["Ga", 0.3342, 0.4997, 0.0577], ["Ga", 0.4996, 0.8334, 0.0584], ["Ga", 0.5005, 0.3341, 0.0588], ["Ga", 0.6663, 0.6661, 0.0579], ["Ga", 0.8323, 0.9998, 0.0583], ["Ga", 0.6655, 0.1662, 0.0586], ["Ga", 0.832, 0.4995, 0.0579], ["Ga", 0.001, 0.8324, 0.0585], ["Ga", 0.9988, 0.3328, 0.0584], ["N", 0.0, 0.5, 0.0729], ["N", 0.1667, 0.8333, 0.0729], ["N", 0.0, 0.0, 0.0729], ["N", 0.1667, 0.3333, 0.0729], ["N", 0.3333, 0.6667, 0.0729], ["N", 0.3333, 0.1667, 0.0729], ["N", 0.5, 0.5, 0.0729], ["N", 0.6667, 0.8333, 0.0729], ["N", 0.5, 0.0, 0.0729], ["N", 0.6667, 0.3333, 0.0729], ["N", 0.8333, 0.6667, 0.0729], ["N", 0.8333, 0.1667, 0.0729], ["Ga", 0.0, 0.5, 0.117], ["Ga", 0.1667, 0.8333, 0.117], ["Ga", 0.0, 0.0, 0.117], ["Ga", 0.1667, 0.3333, 0.117], ["Ga", 0.3333, 0.6667, 0.117], ["Ga", 0.3333, 0.1667, 0.117], ["Ga", 0.5, 0.5, 0.117], ["Ga", 0.6667, 0.8333, 0.117], ["Ga", 0.5, 0.0, 0.117], ["Ga", 0.6667, 0.3333, 0.117], ["Ga", 0.8333, 0.6667, 0.117], ["Ga", 0.8333, 0.1667, 0.117], ["N", 0.1667, 0.6667, 0.1315], ["N", 0.3333, 1.0, 0.1315], ["N", 0.1667, 0.1667, 0.1315], ["N", 0.3333, 0.5, 0.1315], ["N", 0.5, 0.8333, 0.1315], ["N", 0.5, 0.3333, 0.1315], ["N", 0.6667, 0.6667, 0.1315], ["N", 0.8333, 1.0, 0.1315], ["N", 0.6667, 0.1667, 0.1315], ["N", 0.8333, 0.5, 0.1315], ["N", 0.0, 0.8333, 0.1315], ["N", 1.0, 0.3333, 0.1315], ["Ga", 0.1667, 0.6667, 0.1756], ["Ga", 0.3333, 1.0, 0.1756], ["Ga", 0.1667, 0.1667, 0.1756], ["Ga", 0.3333, 0.5, 0.1756], ["Ga", 0.5, 0.8333, 0.1756], ["Ga", 0.5, 0.3333, 0.1756], ["Ga", 0.6667, 0.6667, 0.1756], ["Ga", 0.8333, 1.0, 0.1756], ["Ga", 0.6667, 0.1667, 0.1756], ["Ga", 0.8333, 0.5, 0.1756], ["Ga", 0.0, 0.8333, 0.1756], ["Ga", 1.0, 0.3333, 0.1756], ["N", 0.0, 0.5, 0.19], ["N", 0.1667, 0.8333, 0.19], ["N", 0.0, 0.0, 0.19], ["N", 0.1667, 0.3333, 0.19], ["N", 0.3333, 0.6667, 0.19], ["N", 0.3333, 0.1667, 0.19], ["N", 0.5, 0.5, 0.19], ["N", 0.6667, 0.8333, 0.19], ["N", 0.5, 0.0, 0.19], ["N", 0.6667, 0.3333, 0.19], ["N", 0.8333, 0.6667, 0.19], ["N", 0.8333, 0.1667, 0.19], ["Ga", 0.0, 0.5, 0.2341], ["Ga", 0.1667, 0.8333, 0.2341], ["Ga", 0.0, 0.0, 0.2341], ["Ga", 0.1667, 0.3333, 0.2341], ["Ga", 0.3333, 0.6667, 0.2341], ["Ga", 0.3333, 0.1667, 0.2341], ["Ga", 0.5, 0.5, 0.2341], ["Ga", 0.6667, 0.8333, 0.2341], ["Ga", 0.5, 0.0, 0.2341], ["Ga", 0.6667, 0.3333, 0.2341], ["Ga", 0.8333, 0.6667, 0.2341], ["Ga", 0.8333, 0.1667, 0.2341], ["N", 0.1667, 0.6667, 0.2485], ["N", 0.3333, 1.0, 0.2485], ["N", 0.1667, 0.1667, 0.2485], ["N", 0.3333, 0.5, 0.2485], ["N", 0.5, 0.8333, 0.2485], ["N", 0.5, 0.3333, 0.2485], ["N", 0.6667, 0.6667, 0.2485], ["N", 0.8333, 1.0, 0.2485], ["N", 0.6667, 0.1667, 0.2485], ["N", 0.8333, 0.5, 0.2485], ["N", 0.0, 0.8333, 0.2485], ["N", 1.0, 0.3333, 0.2485], ["H", 0.3333, 1.0, 0.2715], ["H", 0.1667, 0.1667, 0.2715], ["H", 0.3333, 0.5, 0.2715], ["H", 0.5, 0.8333, 0.2715], ["H", 0.6667, 0.6667, 0.2715], ["H", 0.6667, 0.1667, 0.2715], ["H", 0.8333, 0.5, 0.2715], ["H", 0.0, 0.8333, 0.2715], ["H", 1.0, 0.3333, 0.2715], ["Tm", 0.7874, 0.7547, 0.8576], ["Al", 0.4842, 0.7929, 0.9394], ["O", 0.541, 0.511, 0.673], ["O", 0.9072, 0.231, 0.8655], ["O", 0.6628, 0.839, 0.6725], ["O", 0.6661, 0.7167, 0.7731], ["Tm", 0.5685, 0.8766, 0.8751], ["O", 0.39, 0.8334, 0.9109], ["O", 0.4039, 0.3188, 0.8421], ["O", 0.1375, 0.3184, 0.8112], ["O", 0.1672, 0.8333, 0.6722], ["O", 0.3189, 0.1914, 0.9611], ["Tm", 0.0767, 0.4462, 0.8593], ["Tm", 0.9673, 0.338, 0.9382], ["Tm", 0.018, 0.8516, 0.9293], ["O", 0.8444, 0.447, 0.8567], ["O", 0.0263, 0.0046, 0.9622], ["O", 0.1064, 0.4652, 0.9049], ["Al", 0.4967, 0.799, 0.6931], ["Al", 0.8447, 0.5028, 0.6996], ["O", 0.3324, 0.6699, 0.9585], ["Al", 0.823, 0.9789, 0.6903], ["O", 0.4257, 0.4789, 0.7936], ["Tm", 0.1692, 0.6573, 0.9263], ["O", 0.3217, 0.8877, 0.7783], ["O", 0.6147, 0.1787, 0.8502], ["Al", 0.2994, 0.3138, 0.8098], ["Tm", 0.9259, 0.1228, 0.8223], ["Al", 0.2027, 0.1568, 0.7464], ["O", 0.8098, 0.8292, 0.7186], ["Tm", 0.9509, 0.6025, 0.8209], ["O", 0.6858, 0.0734, 0.9027], ["Al", 0.0637, 0.3795, 0.7835], ["O", 0.5183, 0.6676, 0.7139], ["O", 0.8537, 0.7018, 0.9589], ["O", 0.2666, 0.9872, 0.8404], ["O", 0.1537, 0.6745, 0.8523], ["O", 0.7766, 0.947, 0.8546], ["O", 0.5016, 0.9017, 0.7245], ["Tm", 0.378, 0.5274, 0.7464], ["O", 0.7888, 0.1698, 0.959], ["O", 0.8422, 0.3513, 0.7212], ["O", 0.7243, 0.5952, 0.8199], ["O", 0.0127, 0.7515, 0.7845], ["Al", 0.6676, 0.6545, 0.6975], ["O", 0.1882, 0.002, 0.73], ["O", 0.2859, 0.5055, 0.8552], ["O", 0.9565, 0.6466, 0.7273], ["O", 0.5315, 0.4756, 0.957], ["O", 0.0389, 0.1403, 0.7401], ["Al", 0.4747, 0.2978, 0.9389], ["Al", 0.8251, 0.5063, 0.8936], ["O", 0.1218, 0.2953, 0.9596], ["Al", 0.1574, 0.1654, 0.9479], ["O", 0.1547, 0.3483, 0.677], ["O", 0.4669, 0.1365, 0.9178], ["Al", 0.1625, 0.8322, 0.8626], ["Tm", 0.4513, 0.504, 0.8768], ["Tm", 0.6305, 0.3616, 0.8273], ["O", 0.8, 0.4528, 0.7867], ["O", 0.3798, 0.6921, 0.7741], ["Tm", 0.0981, 0.9556, 0.807], ["Tm", 0.7847, 0.9444, 0.7587], ["O", 0.6184, 0.9978, 0.7803], ["Al", 0.6375, 0.1534, 0.9365], ["O", 0.8294, 0.6622, 0.6759], ["Tm", 0.2783, 0.1437, 0.8767], ["O", 0.8506, 0.1448, 0.6704], ["Al", 0.5877, 0.6242, 0.8057], ["Al", 0.4624, 0.8696, 0.7626], ["O", 0.0964, 0.5368, 0.8026], ["Tm", 0.0107, 0.8489, 0.7031], ["Tm", 0.3561, 0.9865, 0.7075], ["O", 0.6135, 0.2824, 0.9593], ["O", 0.3413, 0.321, 0.7336], ["Tm", 0.6845, 0.1619, 0.6943], ["O", 0.5067, 0.9761, 0.6724], ["O", 0.6323, 0.8086, 0.9589], ["O", 0.6829, 0.5205, 0.7218], ["O", 0.8912, 0.2395, 0.7857], ["O", 0.0759, 0.0941, 0.8515], ["O", 0.9958, 0.7946, 0.8467], ["Tm", 0.0133, 0.285, 0.7125], ["O", 0.849, 0.8457, 0.9034], ["O", 0.9145, 0.9612, 0.7961], ["Tm", 0.928, 0.0602, 0.889], ["O", 0.2025, 0.8551, 0.955], ["O", 0.0089, 0.5364, 0.6751], ["O", 0.7792, 0.3362, 0.9097], ["O", 0.5489, 0.2238, 0.7928], ["O", 0.2099, 0.9183, 0.8984], ["O", 0.1209, 0.1096, 0.9109], ["Tm", 0.7131, 0.2453, 0.7639], ["Tm", 0.4558, 0.0282, 0.8148], ["O", 0.7023, 0.3567, 0.6744], ["O", 0.4016, 0.331, 0.9056], ["O", 0.2373, 0.7524, 0.7192], ["O", 0.0232, 0.5188, 0.9604], ["O", 0.9688, 0.9788, 0.673], ["O", 0.5583, 0.6814, 0.841], ["O", 0.9791, 0.6504, 0.9069], ["O", 0.5274, 0.702, 0.906], ["O", 0.2375, 0.1606, 0.7869], ["O", 0.4422, 0.8595, 0.8402], ["Al", 0.7463, 0.2232, 0.8769], ["O", 0.3715, 0.1525, 0.6744], ["Tm", 0.1428, 0.683, 0.7598], ["Tm", 0.6776, 0.667, 0.933], ["Tm", 0.8012, 0.6245, 0.7619], ["O", 0.7884, 0.0684, 0.7207], ["O", 0.6939, 0.5587, 0.8887], ["Tm", 0.4966, 0.3318, 0.7024], ["Tm", 0.3289, 0.6621, 0.8222], ["Al", 0.3537, 0.9602, 0.9282], ["O", 0.3346, 0.6906, 0.6716], ["Al", 0.176, 0.681, 0.6843], ["O", 0.502, 0.9804, 0.9565], ["O", 0.1443, 0.4507, 0.7485], ["O", 0.5417, 0.1771, 0.7254]]}, "definitions": "The barrier for holes is the channel's valence edge less the insulator's, and that for electrons is the insulator's conduction edge less the channel's. By our own rule, the glass's valence edge passes over one filled level for every 20 anions, which in oxides usually puts it 0.2 to 0.7 eV under the highest, and with nitrogen can put it further. Its conduction edge passes over up to as many empty levels that are spread over fewer than ten atoms.", "run_times": ["r²SCAN and HSE06 on the channel's crystal in our DFT code (4 atoms): 11 s on 16 vCPUs (Intel Xeon).", "melt, quench and vibrations of the glass with PET-MAD, 6 runs (105 atoms): 1,740 to 2,199 s each on 4 vCPUs (AMD EPYC).", "r²SCAN relaxation of the glass in our DFT code, 6 runs (105 atoms): 150 to 764 s each on 16 vCPUs (Intel Xeon).", "levels of the glass in our DFT code, once with HSE06 and twice with dielectric-dependent PBE0, 6 runs (105 atoms): 295 to 700 s each on 16 vCPUs (Intel Xeon).", "melt and quench of the insulator on the channel with PET-MAD, 10 runs (287 atoms): 1,107 to 1,743 s each on 16 vCPUs (AMD EPYC, Intel Xeon).", "r²SCAN relaxation of the stack in our DFT code, 10 runs (377 atoms): 542 to 1,659 s each on 16 vCPUs (Intel Xeon)."]}